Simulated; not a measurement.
{"formula": "NaMgF3", "space_group": "Pnma", "property": "band gap under pressure", "method": {"name": "r²SCAN, from cells of slightly less and more volume with the shape and atoms relaxed, at 0 K", "program": "dft", "known_error": "In our tests of r²SCAN on nine mostly stiff crystals without moments, the gap's dE/d ln V was on average 1.0 eV from the measured one and its dE/dP 7 meV per GPa, though a soft crystal's error per GPa can be many times that."}, "notes": ["The remaining notes are on the crystal's structure and ground state.", "The gap of a halide in r²SCAN is typically 25 to 35% too narrow, by our tests."], "caution": "The crystal's structure or ground state is in some doubt; see the notes after the results.", "structure": {"cell": {"a": 5.483, "b": 7.622, "c": 5.318}, "sites": [["Na", "4c", 0.0523, 0.25, 0.486], ["Mg", "4a", 0, 0, 0], ["F", "4c", 0.469, 0.25, 0.595], ["F", "8d", 0.2039, 0.5498, 0.7009]], "relaxed_in": "r²SCAN", "starting_structure": "a measured one from the Crystallography Open Database"}, "values": {"gap_slope_with_pressure_meV_per_GPa": 96.4, "gap_slope_with_log_volume_eV": -7.51, "least_direct_gap_slope_with_log_volume_eV": -7.88, "hydrostatic_bulk_modulus_GPa": 77.9}, "measured": ["The measured bulk modulus is 75.6 GPa, at room temperature, by Brillouin spectroscopy, on a single crystal (Zhao and Weidner, Physics and Chemistry of Minerals, 1993).", "Crystals usually soften as they warm, so a modulus that is measured at room temperature tends to lie below the true one at 0 K.", "Measured: bulk modulus 75.6 GPa (single crystal, Brillouin scattering).", "Measured: bulk modulus 81 GPa (orthorhombic perovskite, powder, XRD equation of state)."], "ground_state": {"method": "r²SCAN", "program": "dft", "energy_above_hull_meV_per_atom": 0, "band_gap_eV": 8.04, "magnetic_order": "none"}, "notes_on_the_results": {"notes": ["With 2% less and more volume (steps of 0.02 in ln V), and the shape and atoms relaxed, the pressure changes by +1.62 and −1.49 GPa, which is a bulk modulus of 77.9 GPa. Each 1% of volume changes a by 0.27%, b by 0.35% and c by 0.38%.", "The r²SCAN gap changes by +149 meV when squeezed and by −151 meV when stretched, so dE/d ln V is −7.51 eV and dE/dP is 96.4 meV per GPa.", "The least direct gap changes by +160 meV when squeezed and by −156 meV when stretched, so its dE/d ln V is −7.88 eV and its dE/dP is 101.2 meV per GPa.", "The remaining notes are on the crystal's structure and ground state.", "Only estimates put some other structures of this formula higher, so one may still be lower. They rest partly on a stored DFT result in the DFT code's r²SCAN, and partly on a structure that a learned potential relaxed, and DFT didn't."]}, "run_times": {"this_property": ["r²SCAN relaxation in a fixed cell, 6 runs (20 atoms, 200 k-points): from 7 s (1 step) to 15 s (3 steps) on 16 vCPUs (AMD EPYC), summing to 65 s.", "r²SCAN single point with band energies, 3 runs (20 atoms): from 6 s (54 k-points, bands at 44 k-points) to 7 s (36 k-points, bands at 55 k-points) on 16 vCPUs (AMD EPYC), summing to 20 s.", "Together these used 23 vCPU-minutes."]}}